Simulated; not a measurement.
{"subject": "Segregation of C as an interstitial to the coincidence interface of RuAl(110) with N-terminated TiN(111)", "series": ["Guests as interstitials at the coincidence interface of RuAl(110) with N-terminated TiN(111), in which the guest changes", "C as an interstitial at the interfaces of RuAl (CsCl type), in which the other material or the faces that meet changes"], "method": "Plane-wave PAW r²SCAN, at a cutoff of 510 eV, with no spin–orbit coupling, zero-point energy or entropy. The periodic cell has 303 sites and one guest for every 1.64 nm² of the interface, 8.9 Å from its images. Its size is fixed, and its second interface, whose atoms are held, is 12.1 Å away across the RuAl. The learned potential PET-MAD proposed forms at the interface from 66 starts. r²SCAN relaxed 7 of those forms, mostly the likeliest to be lowest. The perfect crystal, in a cell of 128 sites, was searched likewise. Throughout, the perfect crystal included, the guest is an added atom. It may prefer another sort of site, which isn't compared here. A guest beside a vacancy wasn't tried, and a large one may lie lower there. Nor was it tried on the sites of the TiN or inside that, where it may lie lower. Relaxations ran to 0.015 eV/Å, looser than the program's default, on 3 k-points with a Gaussian smearing of 0.25 eV. Each energy is a single point on 18 k-points, at a smearing of 0.15 eV, with a search for lower electronic states, extrapolated to no smearing. In those the program solves a few k-points and interpolates to the rest, which isn't its default, and the search's trials take a coarser mesh. The other cells' meshes are about as dense. The other methods are such single points on r²SCAN's lowest structures, scaled to their own volume of RuAl: PBEsol (480 eV, lengths × 0.9975) and RPBE (480 eV, lengths × 1.0131). Neighbours are an element's atoms up to 1.25 times as far as its nearest. A segregation energy is a form's energy less that of the guest's lowest form in the perfect crystal, so a negative one means that the interface binds it. Whether the guest would dissolve or precipitate isn't tested.", "known_errors": "In our tests on 6 cases at interfaces, twice the area moved the lowest segregation energy by 0.04 eV on average (8% of the mean size, and at most 0.11 eV), and the change in the work of separation by 0.07 eV on average (8% of the mean size, and at most 0.18 eV). Harder searches on other potentials found a form over 0.05 eV lower, in the bulk or at the interface, in none of 20 random cases, and on the faces in 4 of 20. None of those tests had a compound wire or SiO2. An added guest in a conducting compound has many forms. ", "lab_check": "Too few measurements could be compared to pass or fail our segregation energies at interfaces. Against the only one, a loosely measured enthalpy at Al's interface with Al₂O₃, r²SCAN bound the guest too weakly, by 57% of the measured size.", "clean_interface": {"method": "r²SCAN", "surface_cells_of_wire_and_partner": [13, 21], "angle_between_their_shortest_lattice_vectors_deg": 11.3, "wire_strain_percent": 0, "partner_principal_strains_percent": [1.7, -1.2], "wire_thickness_A": 12.1, "partner_thickness_A": 8.9, "wire_atoms_in_a_full_layer": 26, "wire_atoms_added_at_the_interface": 0, "wires_outer_layers": [{"atoms": 26, "spacing_from_the_partners_first_layer_A": 1.68}], "pairs_across_the_interface": {"Al-N": {"shortest_A": 1.88, "within_2.3_A": {"pairs_per_nm2": 9.2, "mean_A": 2.01}}, "Al-Ti": {"shortest_A": 2.77, "within_3.37_A": {"pairs_per_nm2": 12.8, "mean_A": 3.13}}, "Ru-N": {"shortest_A": 1.94, "within_2.6_A": {"pairs_per_nm2": 14.1, "mean_A": 2.15}}, "Ru-Ti": {"shortest_A": 2.65, "within_3.67_A": {"pairs_per_nm2": 20.2, "mean_A": 3.22}}}, "work_of_separation_J_m2": 2.64, "work_of_parting_one_layer_within_the_wire_J_m2": 4.56, "found_by": "learned potentials' searches over translations and the number of the wire's formula units, with the lowest forms relaxed in r²SCAN. The orientation and termination were chosen, and the interface was kept sharp."}, "in_the_perfect_crystal": [{"form": "interstitial", "r²SCAN": {"nearest_site_of_the_clean_cell_A": 1.49, "guest_to_neighbours_A": {"Al": [1.93, 1.93], "Ru": [2.02, 2.02, 2.02, 2.02]}, "guest_Voronoi_volume_A3": 7.9, "largest_move_of_the_host_A": 0.44, "guest_Bader_charge_e": -1.61}}, {"form": "interstitial", "r²SCAN": {"nearest_site_of_the_clean_cell_A": 1.49, "guest_to_neighbours_A": {"Ru": [1.78, 1.78], "Al": [2.2, 2.2, 2.2, 2.2]}, "guest_Voronoi_volume_A3": 8.6, "largest_move_of_the_host_A": 0.29, "guest_Bader_charge_e": -1.57, "above_the_lowest_eV": 1.33}}], "at_the_interface": [{"form": "interstitial, 1.8 Å from the plane", "such_places_per_nm2": 0.61, "r²SCAN": {"nearest_site_of_the_clean_cell_A": 1.47, "guest_to_neighbours_A": {"Ru": [1.97, 2.04, 2.05, 2.11], "Al": [1.97, 1.97]}, "guest_Voronoi_volume_A3": 8.3, "largest_move_of_the_host_A": 0.52, "guest_Bader_charge_e": -1.58, "segregation_energy_eV": -0.27}}, {"form": "interstitial, on the plane", "such_places_per_nm2": 0.61, "r²SCAN": {"nearest_site_of_the_clean_cell_A": 1.27, "guest_to_neighbours_A": {"N": [1.31]}, "guest_Voronoi_volume_A3": 7.9, "largest_move_of_the_host_A": 0.41, "guest_Bader_charge_e": -0.19, "segregation_energy_eV": 0.76}}, {"form": "interstitial, on the plane", "such_places_per_nm2": 0.61, "r²SCAN": {"nearest_site_of_the_clean_cell_A": 1.33, "guest_to_neighbours_A": {"N": [1.33]}, "guest_Voronoi_volume_A3": 8.1, "largest_move_of_the_host_A": 0.42, "guest_Bader_charge_e": -0.24, "segregation_energy_eV": 0.85}}, {"form": "interstitial, on the plane", "such_places_per_nm2": 0.61, "r²SCAN": {"nearest_site_of_the_clean_cell_A": 1.28, "guest_to_neighbours_A": {"N": [1.32]}, "guest_Voronoi_volume_A3": 7.9, "largest_move_of_the_host_A": 0.44, "guest_Bader_charge_e": -0.23, "segregation_energy_eV": 0.86}}, {"form": "interstitial, on the plane", "such_places_per_nm2": 0.61, "r²SCAN": {"nearest_site_of_the_clean_cell_A": 1.18, "guest_to_neighbours_A": {"N": [1.3]}, "guest_Voronoi_volume_A3": 8.0, "largest_move_of_the_host_A": 0.53, "guest_Bader_charge_e": -0.1, "segregation_energy_eV": 1.35}}, {"form": "interstitial, 0.3 Å from the plane, towards the TiN", "such_places_per_nm2": 0.61, "r²SCAN": {"nearest_site_of_the_clean_cell_A": 1.28, "guest_to_neighbours_A": {"N": [1.34]}, "guest_Voronoi_volume_A3": 7.7, "largest_move_of_the_host_A": 0.42, "guest_Bader_charge_e": -0.36, "segregation_energy_eV": 1.47}}], "lowest_form": {"segregation_energy_eV": {"r²SCAN": -0.27, "PBEsol": -0.33, "RPBE": -0.28}, "agreement": "The methods agree on the sign. In r²SCAN, PBEsol and RPBE the interface binds the guest. They span 0.06 eV, or 18% of the largest."}, "cohesion": {"method": "The cell is parted between its two materials by 13 Å of vacuum, with a dipole correction, and relaxed. The change in the work of separation is the guest's energy on the faces less that in its lowest form at the interface (Rice and Wang's measure), so a positive one strengthens it and a negative one embrittles it. This is ideal brittle parting, with no plasticity, and it matters only as far as the guest gathers there. r²SCAN relaxed 7 of the potential's forms on the faces. The two materials stay joined at the cell's second interface.", "lab_check": "This sort missed its lab check, of the sign of a guest's effect on adhesion. With the guest in the lowest form that counted on either face, r²SCAN (in some cases r²SCAN+rVV10) had the right sign in 12 of 13 cases where it lowers a measured adhesion, and in 6 of 11 where it raises one (3 of 11 before we found values on oxides' faces unsound, and stopped counting them). With the guest kept on the wire's face those were 9 of 13 and 9 of 11. Most of the measurements are loose, and a bare face can be far more reactive than a real one.", "doubts": ["Some of these results are doubtful; see the notes after them."], "with_the_guest_on_the_face_of_the_wire": {"form": "added, 1.1 Å beyond the outermost plane of the face of RuAl", "r²SCAN": {"guest_to_neighbours_A": {"Ru": [1.84, 1.84], "Al": [2.42, 2.44]}, "largest_move_of_the_host_A": 0.08, "guest_Bader_charge_e": -0.87, "change_in_work_function_eV": 0.1, "segregation_energy_eV": -1.04}, "change_in_work_of_separation_eV_per_guest": {"r²SCAN": -0.77, "PBEsol": -0.68, "RPBE": -0.77}, "at_this_coverage": {"r²SCAN": {"J_m2": -0.08, "percent_of_the_clean_work": -2.9}}, "agreement": "The methods agree on the sign. In r²SCAN, PBEsol and RPBE it lowers the work of separation of the interface. They span 0.09 eV, or 12% of the largest."}, "with_the_guest_on_the_face_of_the_other_material": {"form": "added, 0.2 Å beyond the outermost plane of the face of TiN", "r²SCAN": {"guest_to_neighbours_A": {"N": [1.38, 1.39, 1.39]}, "largest_move_of_the_host_A": 0.44, "guest_Bader_charge_e": 1.27, "change_in_work_function_eV": -0.38, "segregation_energy_eV": -0.49}, "change_in_work_of_separation_eV_per_guest": {"r²SCAN": -0.22, "PBEsol": -1.09, "RPBE": -0.38}, "at_this_coverage": {"r²SCAN": {"J_m2": -0.02, "percent_of_the_clean_work": -0.8}}, "agreement": "The methods agree on the sign. In r²SCAN, PBEsol and RPBE it lowers the work of this parting, which isn't the easiest. They span 0.87 eV, or 80% of the largest."}, "notes_on_the_results": {"doubts": ["In r²SCAN, on the faces, the cell without the guest is magnetic, which may be an artefact."]}}, "structure": {"about": "The lowest form at the interface, relaxed in r²SCAN, in Å, from the guest outwards. The interface is normal to z.", "cell": [[-2.983, 8.436, 0.0], [-17.896, -4.218, 0.0], [0.043, -0.632, 20.997]], "atoms": "C 0.00 0.00 0.00; Ru -1.44 1.01 0.87; Al 0.07 1.34 -1.45; Al 0.25 -1.33 1.44; Ru 1.46 -0.94 -1.08; Ru -1.42 -0.98 -1.12; Ru 1.56 1.05 0.95; N 1.06 -0.10 2.69; Al 0.09 3.16 0.85; Al -3.02 -0.99 0.90; Al -0.01 -3.11 -1.16; N -1.89 0.52 2.75; Al -2.94 1.14 -1.26; Al 3.11 -1.06 0.90; Al 0.05 -0.95 -3.30; Al 3.03 1.15 -1.22; N -0.92 -2.14 2.73; Ru -1.57 -3.10 1.00; Ru 1.69 -3.15 0.83; Ru -1.47 3.25 -1.14; Ru 1.57 3.27 -1.17; Ru -1.47 1.14 -3.34; Ru 1.57 1.14 -3.34; N 0.05 2.74 2.72; Ti -0.61 -0.53 3.90; Ti 1.39 1.64 3.69; N 1.99 -2.77 2.77; N 3.01 2.14 2.45; Al -2.97 -3.09 -1.17; Al -2.95 3.25 0.89; Al 3.03 3.22 0.84; Al -2.94 -0.97 -3.28; Al 3.05 -3.09 -1.28; Al 3.01 -0.97 -3.28; Ti -1.58 2.23 3.73; Ti 2.37 -1.16 3.84; Al 0.03 3.29 -3.31; Ru -4.41 -0.98 -1.16; Ru -4.48 1.13 0.85; Ru -1.46 -3.06 -3.26; Ru 1.50 -3.05 -3.27; Ru 4.49 -0.97 -1.15; Ru 4.50 1.06 1.09; N 3.99 -0.61 2.59; N -3.90 -1.61 2.59; Ti 0.39 -3.41 3.68; Ti -3.58 0.08 3.67; N -0.26 1.12 5.04; N -2.88 3.32 2.77; Ti -2.56 -2.78 3.65; N 0.74 -1.72 5.06; Al -2.96 3.26 -3.27; Al 3.05 3.26 -3.26; Al 0.06 1.15 -5.41; Ru -4.54 -3.01 1.08; N -2.27 -1.11 5.02; Ru -4.45 3.24 -1.13; Ru 4.58 -3.15 0.90; Ru -4.45 1.14 -3.31; Ru -1.44 -0.97 -5.39; Ru 4.54 3.24 -1.08; Ru 4.51 1.14 -3.29; N 2.72 0.53 4.98; Ru 1.54 -0.97 -5.42; N -4.91 1.18 2.75; Ti 0.34 4.47 3.62; Ti 4.38 1.03 3.74; N -2.80 -4.45 2.58; N 2.03 4.92 2.75; Al -5.96 -0.94 0.80; Al -2.98 -5.24 0.85; Al 6.03 -1.01 0.84; Al -5.95 1.13 -1.24; Al 5.97 1.13 -1.20; N -3.25 1.68 5.03; Al 0.04 -3.08 -5.40; N 1.71 3.31 5.00; Al -2.96 1.14 -5.42; Ti 3.35 3.84 3.72; Ru -4.44 -3.08 -3.27; Al 3.04 1.14 -5.43; Ti 1.07 0.00 6.25; Ru 4.53 -3.06 -3.30; Ru -1.46 3.25 -5.39; N -1.26 -3.91 4.99; Ru 1.54 3.25 -5.38; N -1.26 3.92 5.03; Ti -4.57 2.84 3.74; Ti -1.94 0.59 6.27; N 3.71 -2.32 5.00; Ti -0.92 -2.25 6.23; Ti 5.32 -1.79 3.66; N 6.02 1.67 2.45; Al -5.93 -3.07 -1.17; Ti 0.09 2.77 6.21; Al 5.95 3.23 1.00; Al -5.94 -0.97 -3.27; Al -2.94 -3.07 -5.39; Al 6.05 -3.06 -1.21; Al 5.99 -0.96 -3.26; Al 3.00 -3.08 -5.39; Ru -4.48 -5.17 -1.10; Ti -5.55 -2.16 3.57; Ru -4.45 -0.97 -5.37; Ru 4.50 -0.97 -5.40; Ru 4.53 5.39 1.00; N 5.04 4.27 2.64; Ti 2.04 -2.84 6.24; N -5.26 -0.52 4.94; Ti 3.06 2.17 6.19; N -4.25 -3.28 4.91; N 4.68 2.70 4.96; Ti 4.06 -0.61 6.20; N -6.94 -1.04 2.50; Ti -3.91 -1.65 6.14; N -0.59 -0.58 7.44; Al -5.94 3.25 -3.25; N -5.92 -3.93 2.46; N 5.69 -0.11 4.93; N 6.97 -1.34 2.54; Al 0.08 -0.97 -7.48; Ru -7.42 1.11 0.89; Al 6.00 3.25 -3.25; Ti -6.58 0.69 3.66; Ru -7.45 -1.00 -1.16; Ru 7.50 1.05 1.04; Ru 7.51 -0.94 -1.13; Ti -2.92 3.36 6.23; Ru -4.45 3.25 -5.39; Ru -1.42 1.16 -7.50; Ti -4.59 -4.97 3.73; Ru 4.52 3.26 -5.38; Ru 4.53 5.37 -3.26; N 1.39 1.67 7.44; Ru 1.56 1.17 -7.55; N 2.39 -1.18 7.43; N -1.60 2.25 7.47; Al -5.93 -5.24 0.95; Ti -4.93 1.18 6.21; Al -2.92 -0.97 -7.41; Ti 6.34 3.25 3.74; Al -5.96 1.14 -5.40; Al 6.00 5.36 -1.13; Al 5.98 1.14 -5.40; Al 0.03 3.25 -7.46; Ru -7.50 -3.01 1.14; Ti -2.93 -4.45 6.18; Al 3.02 -0.97 -7.52; Al 3.03 5.36 -5.38; N 0.40 -3.40 7.44; Ru 7.46 3.21 -1.11; Ru -7.44 1.14 -3.28; N -3.58 0.06 7.41; Ti 7.34 0.43 3.70; Ru 7.49 1.14 -3.28; Ru -1.42 -3.11 -7.54; N -6.24 2.32 4.97; N -2.60 -2.78 7.39; Ru 1.53 -3.11 -7.57; Al -5.94 -5.19 -3.24; N -7.89 1.87 2.67; Al -5.93 -3.07 -5.38; N 4.38 1.06 7.39; Al -2.95 3.24 -7.48; Ru -7.42 -3.08 -3.27; Al 3.05 3.26 -7.45; Ru -4.44 -5.19 -5.37; Ti 5.03 -3.44 6.21; Ti -0.28 1.08 8.68; Ti 6.01 1.59 6.17; Ru -4.46 1.14 -7.51; N 6.68 -2.92 4.96; Ru 4.49 1.16 -7.57; Ti 0.73 -1.74 8.74; N 3.37 3.87 7.42; Ti 2.72 0.50 8.61; Ti -2.26 -1.15 8.69; Ti 5.01 4.37 6.17; Al -8.98 -0.95 0.86; N 3.38 -3.97 7.44; Al -8.95 1.13 -1.17; Ru -7.42 -5.16 -1.08; Al 8.99 1.13 -1.19; Al 9.04 -1.02 0.92; N -7.24 -2.71 4.88; N -4.59 2.82 7.45; N 8.01 3.79 2.55; Ru -7.45 -0.96 -5.37; Ru 7.48 -0.97 -5.35; Ru -4.43 -3.08 -7.52; Ru 7.52 5.32 1.00; Ti -6.91 -1.05 6.10; Ru 4.49 -3.11 -7.52; N 5.36 -1.76 7.40; N 8.93 0.96 2.55; Ti -5.92 -3.82 6.14; N 7.67 2.09 4.92; Ti 8.29 -2.40 3.62; Ti 7.02 -1.23 6.15; Ti 1.72 3.33 8.65; Ti -8.56 -1.54 3.67; N -5.59 -2.15 7.33; Ti -7.60 -4.39 3.67; Ti -3.29 1.70 8.79; Ti -1.26 -3.92 8.62; Al -8.94 -0.97 -3.26; Al 0.11 1.11 -9.50; Al -5.96 -0.97 -7.42; Al 5.97 -0.97 -7.45; N -8.25 0.12 4.92; Ti -1.23 3.93 8.68; Al 9.00 -0.96 -3.25; N 6.67 4.94 4.93; N -6.25 -5.50 4.92; Ru -1.45 -0.96 -9.53; Al 6.02 5.37 -5.39; Ru 7.48 5.36 -3.24; Ru 7.49 3.26 -5.37; Ti 3.76 -2.28 8.73; Ru 1.50 -0.95 -9.64; N 1.05 -0.04 9.80; N -6.58 0.64 7.34; Al -2.91 1.09 -9.45; N 8.66 -0.71 4.91; N -0.94 -2.32 9.68; N -4.60 -5.00 7.38; N -1.89 0.59 9.84; Al 0.04 -3.04 -9.59; Al -5.92 3.24 -7.48; Al 6.00 3.27 -7.45; Ti -5.27 -0.54 8.67; Ti -4.27 -3.31 8.62; Ti 4.68 2.73 8.62; Ti -7.92 1.78 6.15; Al 3.07 1.15 -9.65; N 0.13 2.80 9.80; N 6.34 3.24 7.38; Ru 4.50 5.36 -7.51; Ti -9.57 1.28 3.62; Ti 5.71 -0.09 8.63; Ru 1.51 3.33 -9.69; Ru -1.38 3.17 -9.79; Al -2.91 -3.06 -9.49; N 7.35 0.45 7.36; N 2.10 -2.88 9.78; N 9.95 -1.80 2.57; Al 2.97 -3.03 -9.57; Al -8.92 1.14 -5.39; N -3.92 -1.64 9.60; Ru -4.38 -0.98 -9.50; Ru -7.41 -5.19 -5.35; N 4.01 -0.51 9.71; Al 8.98 1.14 -5.38; N 3.03 2.09 9.89; Ru 7.47 1.15 -7.48; Ru -7.45 1.14 -7.56; Ru 4.50 -1.00 -9.65; Ti 7.99 3.76 6.12; Al -5.89 -5.18 -7.46; N -2.92 3.46 9.89; Ti 8.96 0.99 6.14; Ti -6.27 2.31 8.73; N -4.94 1.13 9.77; Ru -7.43 -3.08 -7.51; Ru -4.35 3.16 -9.73; N -3.04 -4.45 9.77; Ru 4.50 3.32 -9.73; Al 6.00 1.15 -9.48; Al -5.90 1.12 -9.56; Al 2.99 5.39 -9.49; Ti 6.73 -2.89 8.69; N 8.34 -2.36 7.36; N -8.58 -1.58 7.32; N -7.57 -4.38 7.33; N 5.08 -3.34 9.81; Ti -7.26 -2.70 8.61; Al -5.94 -3.09 -9.52; Al 8.95 -0.96 -7.38; N 6.04 1.60 9.90; Al -8.96 -0.96 -7.47; Ti 7.67 2.12 8.66; Ru -4.38 -5.20 -9.64; N 5.06 4.37 9.78; Ti 10.00 -1.83 6.14; Ti -8.26 0.08 8.54; N -6.92 -0.99 9.61; N -5.95 -3.77 9.59; Ru 7.50 5.39 -7.54; Ti 6.70 4.92 8.56; N 7.03 -1.16 9.60; Ti -6.23 -5.53 8.76; Ru -7.38 -0.93 -9.54; N -9.57 1.26 7.33; Ru 7.44 -0.92 -9.55; Ti 8.72 -0.70 8.72; Al 5.94 5.40 -9.53; Ru 7.43 3.29 -9.62; N -7.92 1.64 9.68; Al 8.93 1.20 -9.48; N 8.02 3.84 9.71; Ru -7.53 -5.18 -9.49; N 9.03 1.03 9.66; Al -8.95 1.18 -9.71; N 10.02 -1.89 9.60"}, "run_times": ["relaxations with the learned potential PET-MAD, which propose the guest's sites, 3 runs (128 to 303 atoms): 138 to 2,415 s each on 16 vCPUs (AMD EPYC).", "r²SCAN relaxation, 3 runs (128 to 129 atoms): 128 to 327 s each on 8 vCPUs (AMD EPYC, Intel Xeon).", "r²SCAN single point, with a search for lower electronic states, in the DFT code, 13 runs (128 to 304 atoms): 37 to 233 s each on one H200.", "PBEsol stresses of the perfect crystal, for its lattice, in the DFT code (2 atoms): 5 s on 16 vCPUs (AMD EPYC).", "PBEsol single point, with a search for lower electronic states, in the DFT code (129 atoms): 129 s on 16 vCPUs (AMD EPYC).", "PBEsol single point, with a search for lower electronic states, in the DFT code, 7 runs (128 to 304 atoms): 22 to 70 s each on one H200.", "RPBE stresses of the perfect crystal, for its lattice, in the DFT code (2 atoms): 5 s on 16 vCPUs (AMD EPYC).", "RPBE single point, with a search for lower electronic states, in the DFT code (129 atoms): 198 s on 16 vCPUs (AMD EPYC).", "RPBE single point, with a search for lower electronic states, in the DFT code (128 atoms): 24 s on one H100.", "r²SCAN relaxation, 11 runs (303 to 304 atoms): 583 to 1,734 s each on 16 vCPUs (AMD EPYC, Intel Xeon).", "r²SCAN single point, with a search for lower electronic states, in the DFT code (303 atoms): 1,248 s on 32 vCPUs (AMD EPYC).", "RPBE single point, with a search for lower electronic states, in the DFT code, 6 runs (303 to 304 atoms): 36 to 74 s each on one H200.", "r²SCAN relaxation, 12 runs (303 to 304 atoms): 24 to 57 s each on one H200."]}